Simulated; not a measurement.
{"formula": "C12H11NO3", "space_group": "Pc", "property": "Bader charges", "method": {"name": "r²SCAN+rVV10, with Bader's analysis of the density", "program": "our DFT code", "known_error": "In our tests on over 100 crystals, our DFT code's and VASP's mean charges of an element differed by 0.01 e in the median, and by about 0.3 e at most, in perchlorates, where our DFT code's match a calculation with all the electrons."}, "notes": ["Sites are numbered by element in the order of the structure's list, and are given only where an element's atoms differ by 0.05 e or more.", "A Bader charge is not an oxidation state: in a salt it's usually smaller, and in an alloy it also counts how the atoms share the space.", "Our own script averages the atoms' charges, and gives any maximum of the density on a bond between two like atoms of a non-metal or metalloid to those atoms.", "The remaining notes are on the crystal's structure and ground state.", "In a crystal of molecules, the gap in r²SCAN+rVV10 was typically 35 to 45% narrower than by G₀W₀ in our tests."], "values": {"mean_charges_e": {"C": 0.26, "H": 0.18, "O": -1.26, "N": -1.38}, "charges_of_unlike_sites_e": {"C1": -0.05, "C2": -0.03, "C3": 0.48, "C4": 1.72, "C5": -0.04, "C6": 0.67, "C7": -0.04, "C8": -0.01, "C9": -0.04, "C10": 0.52, "C11": -0.04, "C12": 0.01, "H1": 0.07, "H2": 0.57, "H3": 0.05, "H4": 0.17, "H5": 0.66, "H6": 0.06, "H7": 0.08, "H8": 0.06, "H9": 0.14, "H10": 0.11, "H11": 0.07, "O1": -1.26, "O2": -1.23, "O3": -1.29}, "mean_basin_volumes_Å3": {"C": 10.3, "H": 5.7, "O": 16.8, "N": 13.4}}, "structure": {"cell": {"a": 4.988, "b": 10.018, "c": 10.118, "beta": 98.46}, "sites": [["C", "2a", 0, -0.0036, 0], ["C", "2a", 0.0613, 0.08, 0.1102], ["C", "2a", 0.0594, 0.4008, 0.6595], ["C", "2a", 0.4799, 0.3266, 0.0522], ["C", "2a", 0.5986, 0.1255, 0.9262], ["C", "2a", 0.6285, 0.3143, 0.4751], ["C", "2a", 0.6605, 0.2104, 0.0358], ["C", "2a", 0.6699, 0.261, 0.6043], ["C", "2a", 0.7666, 0.0187, 0.9087], ["C", "2a", 0.808, 0.4125, 0.4443], ["C", "2a", 0.8914, 0.1863, 0.1284], ["C", "2a", 0.8858, 0.3045, 0.6961], ["H", "2a", 0.1329, 0.0859, 0.4841], ["H", "2a", 0.149, 0.4743, 0.0056], ["H", "2a", 0.2425, 0.0633, 0.1819], ["H", "2a", 0.2336, 0.439, 0.7245], ["H", "2a", 0.4452, 0.3099, 0.2948], ["H", "2a", 0.4166, 0.1449, 0.8562], ["H", "2a", 0.5334, 0.1843, 0.6302], ["H", "2a", 0.7175, 0.0474, 0.3238], ["H", "2a", 0.7883, 0.4597, 0.3472], ["H", "2a", 0.9234, 0.264, 0.7963], ["H", "2a", 0.9389, 0.2525, 0.2136], ["O", "2a", 0.3255, 0.3672, 0.9503], ["O", "2a", 0.424, 0.2714, 0.3856], ["O", "2a", 0.4915, 0.3801, 0.1662], ["N", "2a", 0.0136, 0.4512, 0.5358]], "relaxed_in": "r²SCAN+rVV10", "starting_structure": "a measured one from the Crystallography Open Database"}, "ground_state": {"method": "r²SCAN+rVV10", "program": "our DFT code", "energy_above_hull_meV_per_atom": 183, "magnetic_order": "none"}, "run_times": {"this_property": ["Our DFT code, r²SCAN+rVV10 single point with Bader charges (54 atoms, 72 k-points): 34 s on 16 vCPUs (Intel Xeon)."]}}